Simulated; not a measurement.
{"formula": "Ca2ZnO3", "space_group": "Immm", "property": "band gap under pressure", "method": {"name": "r²SCAN, from cells of slightly less and more volume with the shape and atoms relaxed, at 0 K", "program": "dft", "known_error": "In our tests of r²SCAN on nine mostly stiff crystals without moments, the gap's dE/d ln V was on average 1.0 eV from the measured one and its dE/dP 7 meV per GPa, though a soft crystal's error per GPa can be many times that."}, "notes": ["The remaining notes are on the crystal's structure and ground state.", "The gap in r²SCAN is typically 20 to 30% too narrow, by our tests."], "values": {"gap_slope_with_pressure_meV_per_GPa": null, "gap_slope_with_log_volume_eV": null, "least_direct_gap_slope_with_log_volume_eV": null, "hydrostatic_bulk_modulus_GPa": null}, "structure": {"cell": {"a": 3.251, "b": 4.703, "c": 9.702}, "sites": [["Ca", "4i", 0, 0, 0.3353], ["Zn", "2a", 0, 0, 0], ["O", "2d", 0.5, 0, 0.5], ["O", "4j", 0.5, 0, 0.1529]], "relaxed_in": "r²SCAN", "starting_structure": "a calculated one from the Alexandria database"}, "ground_state": {"method": "r²SCAN", "program": "dft", "energy_above_hull_meV_per_atom": 90, "band_gap_eV": 3.46, "magnetic_order": "none"}, "notes_on_the_results": {"notes": ["Under pressure the cell's shape doesn't follow smoothly, so the numbers that follow may be far off, and don't count as results. With 2% less and more volume (steps of 0.02 in ln V), and the shape and atoms relaxed, the pressure changes by +11.98 and −4.65 GPa, which is a bulk modulus of 416 GPa. Each 1% of volume changes a by 0.32%, b by 0.35% and c by 0.34%. The r²SCAN gap changes by +51 meV when squeezed and by −167 meV when stretched. Those make no single slope. The squeezed side alone gives a dE/d ln V of −2.57 eV and the stretched side −8.34, and neither counts as a result. The least direct gap changes by +363 meV when squeezed and by +83 meV when stretched. Those make no single slope. The squeezed side alone gives a dE/d ln V of −18.13 eV and the stretched side 4.15, and neither counts as a result.", "The remaining notes are on the crystal's structure and ground state.", "The crystal's relaxation began in space group C2/m with 6 atoms in the primitive cell, and ended within 0.03 Å of the higher symmetry of space group Immm."]}, "run_times": {"this_property": ["r²SCAN relaxation in a fixed cell, 9 runs (6 atoms, 480 k-points): from 5 s (1 step) to 9 s (5 steps) on 16 vCPUs (AMD EPYC), summing to 65 s.", "r²SCAN single point with band energies, 3 runs (6 atoms, 128 k-points): from 7 s to 10 s (both of those: bands at 107 k-points) on 4 vCPUs (AMD EPYC), summing to 25 s.", "Together these used 19 vCPU-minutes."]}}